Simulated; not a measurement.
{"fragment": "SiHI2", "formula": "SiHI2", "covered_by": "Si*, 12 in the cell, or 8.9 a nm²", "face": "Mo₃Si(110)", "about": "Part of a network of reactions for the thermal atomic layer deposition of Mo3Si on itself. The slab was cut from the crystal at rev-vdW-DF2's lattice (a = 4.891 Å), and is 6.7 Å thick, with its lowest 44% of atoms held and Si outermost. In rev-vdW-DF2 it had the lowest surface energy of 15 endings of 5 low-index faces that aren't polar, each in its smallest cell, at chemical potentials midway between those of the film's equilibria with its two neighbouring solids. In rev-vdW-DF2's tests of this slab with Cl, CO and an adatom, a finer k-mesh than the energies' moved an energy of adsorption by up to 0.008 eV (0.5%), a wider cell (where the site was the same) by 0.005 eV (0.3%), and more held layers by 0.05 eV (3.1%), where the percentages are of those energies' mean size.", "method": "Plane-wave PAW DFT in our DFT code. rev-vdW-DF2 made the structures and vibrations, from starts that learned potentials proposed, and r²SCAN+rVV10, optB88-vdW and RPBE are single points on those structures. optB88-vdW is close kin to rev-vdW-DF2, so their agreement shows little. RPBE has no dispersion, so it binds large fragments too weakly, to the slab and to each other. A star marks what is adsorbed. Energies are electronic, with no zero-point energy unless they say so. PET-MAD ran with D3 dispersion. The slab is Mo48Si24, with its lowest 32 atoms held, in a cell of 1.35 nm² by 25 Å, with a dipole correction. Its k-mesh is 2×2 shifted for structures and 3×3 shifted for energies, which are extrapolated from a Gaussian smearing of 0.2 eV. Each energy had a search for lower electronic states. rev-vdW-DF2's also tested for a magnet, and the other methods have spin only where it found one. In a bond or a structure the slab's atoms are marked (s) and the layer's (l), and z is from the slab's highest atom under the layer alone. Atoms count as bonded within 1.22 times the sum of their covalent radii plus 0.1 Å, and hollows of different stacking aren't told apart. Wavenumbers are with the slab held still, so by the reduced mass the stretch of a bond to one of its atoms is too low, by up to about half where that atom is much the lighter. The layer is held still too, so the stretch of a heavy atom's bond to one of its light atoms can be several times too low. The layer serves as the surface. Its atoms stay near their places in the lowest arrangement found in which all touch the slab, and none of the slab's moves by over about 1.8 Å. Each energy is taken against that layer alone. Whatever the equation names is added to the whole layer. Whether such a layer would form, or last at a process's temperature, isn't tested here.", "the_layer_alone_in_rev-vdW-DF2": {"copies_by_their_bonds": {"Si to 3 Mo and 2 Si": 6, "Si to 2 Mo and 2 Si": 4, "Si to 3 Mo and 1 Si": 2}, "contacts_of_bonding_length_between_copies": {"Si–Si": 9}}, "known_errors": ["Against 9 binding energies of H, O and small molecules on Ru, Rh and Ir, derived from measurements, the mean absolute error was 0.33 eV (29% of the mean size) in rev-vdW-DF2, 0.49 (43%) in r²SCAN+rVV10, 0.33 (29%) in optB88-vdW and 0.29 (25%) in RPBE. In rev-vdW-DF2, all of them were too strong. RPBE's error is mostly that of NH₃ and two alkanes, which it binds too weakly or not at all. In rev-vdW-DF2, 7 differences between them of over 0.2 eV (0.61 on average) were 25% off, and 100% had the right sign. So rev-vdW-DF2 missed our pass mark (0.2 eV and 25%, with differences under 50% off and 85% right in sign). Trends between faces are barely tested. No measured case had a halogen, a precursor or a large ligand, or was on Mo or a compound.", "That check is of clean faces. Among spectators only two values were checked, water's binding among O on Ru and CO's barrier to burning among O on Rh (with 0.44 of a layer, against the measured 0.5), and the mean absolute error was 0.18 eV (20% of the mean size) in rev-vdW-DF2, 0.33 (37%) in r²SCAN+rVV10, 0.18 (21%) in optB88-vdW and 0.27 (30%) in RPBE. These are too few for a pass.", "A lower arrangement may exist. A fragment that is no step's reactant has seldom had such a start.", "Of 161 random states and tops on covered faces, a search twice as long from another seed found one lower by over 0.1 eV for 29 (18%), by 1.12 eV at most, and only a higher one for 25. It found one for 1 of the 2 that had none.", "In 14 random cases with no spin in the narrower cells, VASP's r²SCAN+rVV10 gave the saddles' heights over their two ends within 0.008 eV of this program's on average (1.0% of their mean size), and 0.04 eV at worst."], "search": "The learned potential PET-MAD relaxed 112 starts, and then 64 changes to the lowest. Another learned potential relaxed the lowest again, with more starts. DFT relaxed 5 of the proposed structures.", "reaction": "2 HI(g) + SiH4(g) → SiHI2* + 2.5 H2(g)", "its_energy_eV": {"covered": {"rev-vdW-DF2": -2.53, "r²SCAN+rVV10": -2.48, "optB88-vdW": -2.47, "RPBE": -1.16, "range": "1.37 eV, 63% of their mean size (0.06 eV without RPBE)", "signs": "agree"}, "clean": {"rev-vdW-DF2": -3.33, "r²SCAN+rVV10": -3.3, "optB88-vdW": -3.33, "RPBE": -2.11}}, "rise_from_the_clean_face_eV": {"rev-vdW-DF2": 0.8, "r²SCAN+rVV10": 0.83, "optB88-vdW": 0.86, "RPBE": 0.95, "range": "0.15 eV, 17% of their mean size (0.06 eV without RPBE)", "signs": "agree"}, "in_rev-vdW-DF2": {"bonded": "Si to 2 Mo and 2 Si; H to 1 Mo", "bonded_on_the_clean_face": "I to 1 Mo (×2); Si to 1 Mo", "bonds_to_the_slab_Å": {"Si2–Mo(s)": [2.5, 2.8], "Si2–Si(s)": [2.73, 2.77], "H3–Mo(s)": [1.84]}, "own_bonds_Å": {"I1–Si2": 2.56, "Si2–H3": 1.7, "Si2–I4": 2.57}, "bader_charge_e": -0.38, "bader_charges_e": {"I1": -0.39, "Si2": 0.92, "H3": -0.52, "I4": -0.39}, "work_function_eV": {"the_layer_alone": 4.97, "with_it": 5.12}, "wavenumbers_cm-1": "34 36 47 77 79 106 211 276 348 560 1154 1405", "structure_Å": "I1 0.00 0.00 3.39; Si2 -1.82 -0.46 1.65; H3 -2.35 1.13 1.36; I4 -3.69 -0.60 3.41; Mo(s) -1.46 -1.65 -0.52; Mo(s) -2.29 1.32 -0.47; Si(s) -3.88 -0.78 -0.12; Si(s) 0.14 0.41 -0.10"}, "doubts": ["Some of these results are doubtful; see the notes after them."], "notes_on_the_results": {"doubts": ["In rev-vdW-DF2 1 of 5 starts of SiHI2* didn't stay as they were. The lowest of those became SiHI* + I*, 0.18 eV below the given state, which may be short-lived.", "In rev-vdW-DF2 1 of 5 starts of SiHI2* on the clean face didn't stay as they were. The lowest of those became SiI2* + H*, 0.47 eV above the given state, which may be short-lived."]}, "run_times": ["a search for a fragment's layers with the learned potential PET-MAD (104 atoms): 2,033 s on 16 vCPUs (AMD EPYC).", "anneals by molecular dynamics, and relaxations with a learned potential, and not DFT (84 atoms): 94 s on one shared H100.", "relaxations with a learned potential, and not DFT, 2 runs (84 to 88 atoms): 1 to 23 s each on one shared H100.", "rev-vdW-DF2 relaxation of a slab in our DFT code, 10 runs (84 to 88 atoms): 49 to 292 s each on 16 vCPUs (AMD EPYC, Intel Xeon).", "rev-vdW-DF2 single point on a slab in our DFT code, with a search for lower electronic states, 5 runs (84 to 88 atoms): 22 to 727 s each on 16 vCPUs (AMD EPYC, Intel Xeon).", "a search for a fragment's poses with the learned potential PET-MAD (88 atoms): 450 s on 16 vCPUs (Intel Xeon).", "r²SCAN+rVV10 single point on a slab in our DFT code, with a search for lower electronic states, 2 runs (84 to 88 atoms): 161 to 233 s each on 16 vCPUs (AMD EPYC, Intel Xeon).", "optB88-vdW single point on a slab in our DFT code, with a search for lower electronic states, 2 runs (84 to 88 atoms): 47 to 70 s each on 16 vCPUs (AMD EPYC, Intel Xeon).", "RPBE single point on a slab in our DFT code, with a search for lower electronic states, 2 runs (84 to 88 atoms): 61 to 89 s each on 16 vCPUs (Intel Xeon).", "rev-vdW-DF2 force constants of an adsorbate by finite differences in our DFT code (88 atoms): 906 s on 16 vCPUs (Intel Xeon)."]}